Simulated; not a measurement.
{"formula": "MgTi2Co3", "space_group": "P4/mmm", "property": "magnetic ground state among collinear orders", "method": {"name": "r²SCAN", "program": "dft", "known_error": "On metals of V to Ni other than oxides and halides in our tests, it told rightly whether a magnet has a net moment or is an antiferromagnet in 82 of 96, made strong magnets' net moments 14% too large on average, and gave moments to 13 of 22 that have no magnetic order. Its competing phases and elements may have used any of our builds. Put on one zero, their energies agreed within 0.13 meV per atom in nine of ten, but about one magnetic run in fifty ended in another state."}, "notes": ["The moments are spins alone, and a site's is that within a sphere whose radius is about 0.4 of its atom's shortest bond.", "A label such as Co1 counts that element's sites, in the structure's order.", "The polarisation is averaged over about 0.1 eV.", "Moments that are too large can reverse the polarisation's sign, as they do in iron.", "r²SCAN puts the magnetic metals Cr, Fe and Co too low in energy beside many of their compounds, so one that has been made can seem unstable, most of all where that element is among its competing phases.", "In our tests r²SCAN made most magnetic metals' net moments too large, a few by over half. A weak moment can be several times too large, and even a large one may not be real."], "caution": "Some of these results are doubtful; see the notes after them.", "values": {"magnetic_order": "ferromagnetic", "kind_of_order_is_decided_in_this_method": true, "net_moment_μB_per_formula_unit": 1.43, "magnetisation_T": 0.21, "site_moments_μB": {"Mg": -0.08, "Ti": -0.42, "Co1": 1.22, "Co2": 1.01}, "spin_polarisation_at_fermi_level_percent": 40, "list_of_orders": [{"order": "parallel spins", "energy_meV_per_magnetic_atom": 0}, {"order": "spins opposed in none of the Co1–Co2 pairs at 2.83 Å, none of the Co1–Co1 pairs at 2.97 Å and all of the Co2–Co2 pairs at 3.48 Å", "energy_meV_per_magnetic_atom": 17.0}, {"order": "spins opposed in all of the Co1–Co2 pairs at 2.83 Å, none of the Co1–Co1 pairs at 2.97 Å and all of the Co2–Co2 pairs at 3.48 Å", "energy_meV_per_magnetic_atom": 17.3}]}, "structure": {"cell": {"a": 2.976, "c": 9.132}, "sites": [["Mg", "1a", 0, 0, 0], ["Ti", "2g", 0, 0, 0.3327], ["Co", "1d", 0.5, 0.5, 0.5], ["Co", "2h", 0.5, 0.5, 0.19]], "relaxed_in": "r²SCAN", "starting_structure": "a calculated one from the Open Quantum Materials Database"}, "ground_state": {"method": "r²SCAN", "program": "dft", "energy_above_hull_meV_per_atom": 20}, "notes_on_the_results": {"notes": ["By their coarse meshes of k-points, the list's energies can be several meV off.", "The opposed moments on Ti are too small to count in the order's name, and over 0.5 μB they would make it ferrimagnetic.", "This is the lowest state found from 15 collinear starts. The list's distances and energies, per Co, are from rougher runs with fewer k-points, on the structure relaxed from parallel spins. With the two compared states relaxed and with the full k-points, the best other state lies 5.1 meV per Co higher. The list leaves out further states, from +29 up.", "The best other state, which lay at +17.0 meV per Co in the rougher runs, has relaxed into a structure that differs from the ground state's by a strain of up to 2.5% and shifts of up to 0.03 Å. A start with parallel spins that is relaxed from there reaches no clearly lower form."]}}